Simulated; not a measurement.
{"formula": "SrCrSn(PO4)3", "space_group": "R-3", "property": "electronic permittivity and Born charges", "method": {"name": "HSE06 perturbation theory, with the ions held, on the structure from r²SCAN+U (U = 1 eV on Cr), in its magnetic order", "program": "dft", "known_error": "In our tests of HSE06 on 15 magnetic insulators, beside four in which it gave no value or didn't finish, the electronic permittivity was typically 6% from the measured one, and no crystal's mean error was much over 10%, except in two compounds of Eu, whose values were 20 and 51% too high."}, "notes": ["The indices and the reflectance, at normal incidence, hold well below the gap and above the vibrations, and the polarisability is by Clausius and Mossotti's relation. A single permittivity is a mean over directions, and the single index and the reflectance follow from the mean electronic permittivity. The principal indices are listed lowest first, and the birefringence is their spread.", "Tensors have x along a and y in the plane of a and b, and a Born tensor is that of the atom at its site's listed position, with a row for each direction of the field. An element's sites are numbered in the structure's order.", "The structure's stability wasn't tested in HSE06.", "The values leave out spin–orbit coupling.", "The remaining notes are on the crystal's structure and ground state.", "In our tests on oxides, the gap in r²SCAN with a U missed measured ones by 0.5 eV on average, and was about as often too wide as too narrow.", "r²SCAN+U can choose the wrong magnetic order, or give one to a crystal that really has none."], "values": {"electronic_permittivity": 2.86, "refractive_index": 1.69, "principal_refractive_indices": [1.684, 1.684, 1.709], "birefringence": 0.026, "reflectance_below_the_gap": 0.066, "electronic_polarisability_Å3_per_formula_unit": 21.1, "electronic_permittivity_tensor": [[2.84, 0, 0], [0, 2.84, 0], [0, 0, 2.92]], "born_charges_e": [{"site": "Sr1", "mean": 2.6, "tensor": [[2.33, 0.01, 0], [-0.01, 2.33, 0], [0, 0, 3.13]]}, {"site": "Sr2", "mean": 2.6, "tensor": [[2.39, 0.07, 0], [-0.07, 2.39, 0], [0, 0, 3.0]]}, {"site": "Cr", "mean": 3.53, "tensor": [[3.45, 0.23, 0], [-0.23, 3.45, 0], [0, 0, 3.7]]}, {"site": "Sn", "mean": 4.47, "tensor": [[4.34, 0.2, 0], [-0.2, 4.34, 0], [0, 0, 4.74]]}, {"site": "P", "mean": 3.86, "tensor": [[3.79, -0.41, 0.03], [0.41, 4.04, 0.15], [0.38, -0.09, 3.73]]}, {"site": "O1", "mean": -1.85, "tensor": [[-1.33, 0.39, 0.54], [0.36, -1.83, -0.9], [0.42, -0.7, -2.37]]}, {"site": "O2", "mean": -1.93, "tensor": [[-1.32, 0.62, 0.17], [0.55, -2.83, -0.36], [0.17, -0.49, -1.65]]}, {"site": "O3", "mean": -1.75, "tensor": [[-1.33, 0.51, -0.44], [0.3, -1.95, 0.93], [-0.3, 0.94, -1.98]]}, {"site": "O4", "mean": -1.85, "tensor": [[-1.65, 1.0, -0.32], [0.82, -2.34, 0.38], [-0.35, 0.59, -1.57]]}]}, "structure": {"cell": {"a": 8.344, "c": 22.941}, "sites": [["Sr", "3a", 0, 0, 0], ["Sr", "3b", 0, 0, 0.5], ["Cr", "6c", 0, 0, 0.1511], ["Sn", "6c", 0, 0, 0.352], ["P", "18f", 0.004, 0.2916, 0.7522], ["O", "18f", 0.0174, 0.2145, 0.6924], ["O", "18f", 0.0273, 0.8308, 0.5881], ["O", "18f", 0.0703, 0.8489, 0.1986], ["O", "18f", 0.0706, 0.8629, 0.9049]], "relaxed_in": "r²SCAN+U (U = 1 eV on Cr)", "starting_structure": "a calculated one from the Open Quantum Materials Database"}, "ground_state": {"method": "r²SCAN+U", "program": "dft", "energy_above_hull_meV_per_atom": 3, "magnetic_order": "antiferromagnetic"}, "run_times": {"this_property": ["HSE06 single point (36 atoms, 9 k-points, spin-polarised): 50 s on 16 vCPUs (AMD EPYC).", "HSE06 DFPT permittivity and Born charges with their ground state (36 atoms, 9 k-points, further k-points of its own for the field's response, spin-polarised): 5.6 min on 32 vCPUs (AMD EPYC).", "Together these used 3.2 vCPU-hours."]}}